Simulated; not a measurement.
{"formula": "RbCdHfF7", "space_group": "Cmcm", "property": "refractive index and optical absorption", "method": {"name": "r²SCAN by independent particles, moved to HSE06's gap, without excitons, local fields, phonons or spin–orbit coupling", "program": "dft", "known_error": "In our tests on 54 crystals with direct gaps over 1.2 eV, it missed the refractive index measured below the gap by 3% on average, while Abbe numbers were about a quarter too high, and absorption near the edge was often only half the measured."}, "notes": ["The onsets rest on HSE06's gap, which is too narrow in such halides, and leave out excitons, which lower a real edge and so take back part of that error. In our tests on five, that gap lay from 1.5 eV under the measured edge of absorption to 0.3 above it.", "The remaining notes are on the crystal's structure and ground state.", "The gap of a halide in r²SCAN is typically 25 to 35% too narrow, by our tests."], "values": {"refractive_index_at_long_wavelengths": 1.48, "electronic_permittivity": 2.2, "refractive_index_at_589_nm": 1.49, "refractive_index_at_589_nm_by_polarisation": {"along a": 1.5, "along b": 1.49, "along c": 1.49}, "birefringence_at_long_wavelengths": 0.007, "birefringence_at_589_nm": 0.008, "abbe_number": 89, "onset_of_direct_absorption_at_1_per_μm_eV": 8.14, "onset_above_band_gap_eV": 0.7, "onset_of_direct_absorption_at_10_per_μm_eV": 8.84, "direct_absorption_at_589_nm_per_μm": 0, "efficiency_of_an_ideal_solar_cell_0.5_μm_thick_by_direct_absorption_percent": 0.0}, "structure": {"cell": {"a": 6.805, "b": 11.065, "c": 8.504}, "sites": [["Rb", "4a", 0, 0, 0], ["Cd", "4c", 0, 0.3084, 0.25], ["Hf", "4c", 0, 0.694, 0.25], ["F", "4c", 0, 0.5106, 0.25], ["F", "8f", 0, 0.2954, 0.5142], ["F", "8g", 0.1768, 0.8492, 0.25], ["F", "8g", 0.2058, 0.142, 0.25]], "relaxed_in": "r²SCAN", "starting_structure": "a calculated one from the Materials Project"}, "ground_state": {"method": "r²SCAN", "program": "dft", "energy_above_hull_meV_per_atom": 0, "magnetic_order": "none"}, "notes_on_the_results": {"notes": ["Every transition is moved up by 1.42 eV, which makes the least direct gap 7.44 eV, as in HSE06. That is also its band gap.", "The transition across r²SCAN's least direct gap, at Γ, is weak: its Kane energy 2|p|²/m is 0.06 eV, as a mean over polarisations (0.18 along a, 0.00 along b and 0.00 along c). That is summed over the 2 transitions within about 0.03 eV of the lowest. The first transition at that point whose mean Kane energy is 1 eV or more lies 0.65 eV higher.", "Direct absorption that is under 1 per μm, but can still matter in a thick piece, begins at the least direct gap of 7.44 eV.", "Some polarisation reaches 1 per μm at 8.10 eV, and at 8.62 eV all of them do, a spread of 0.52 eV. By axis, it is first reached at 8.15 eV along a, 8.10 eV along b and 8.62 eV along c.", "Up to 14 eV, the mean ε₂, smoothed by 0.1 eV, has peaks of 2.6 at 10.3 eV, 2.2 at 10.8 eV and 2.2 at 13.1 eV."]}, "run_times": {"this_property": ["HSE06 single point with band energies (20 atoms, 3×3×3 k-mesh, bands at 5 k-points): 50 s on 16 vCPUs (AMD EPYC).", "r²SCAN single point with independent-particle optics (20 atoms, 60 k-points, 30-point k-mesh for the optics, 185 bands, k·p interpolation between the k-points): 3.9 min on 4 vCPUs (Intel Xeon).", "r²SCAN single point with independent-particle optics (20 atoms, 60 k-points, 1 k-point for the optics, 55 empty bands): 45 s on 4 vCPUs (Intel Xeon).", "Together these used 32 vCPU-minutes."]}}